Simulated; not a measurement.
{"material": "amorphous Ge₆₁Pb₃₉ oxide", "family": "optical oxide films and glasses", "design": {"base": "Ge", "second": "Pb", "second_percent": 39, "third": null, "third_percent": 0, "fourth": null, "fourth_percent": 0}, "nominal_atomic_percent": {"Ge": 23.37, "O": 61.69, "Pb": 14.94}, "method": "One cell of this glass, which learned potentials quenched from the melt and DFT then relaxed. One cell's values scatter about the glass's. Springs kept the hot anions from pairing. So fast a quench leaves more disorder than a real glass has, and the composition may really crystallise or unmix. VASP then calculated the cells in r²SCAN+rVV10 at one k-point, without spin. A cell counts as relaxed if no force is over 0.15 eV/Å. A learned potential proposes how the ions follow a strain or a field, and directions in which it slides are pinned. That can leave one cell's modulus a fifth too high. The moduli are Voigt's averages, an upper bound. Neighbours are counted within 1.32 times the cation's usual distance to its three nearest anions, and their means are over the cations. The mean bond length averages each kind of bond's median. The formation energy is from the elements' crystals and molecules, whose runs had their own cutoff and k-meshes, with no correction. The electrons' responses are plain r²SCAN's. The spectrum is of independent electrons on a finer mesh, with the empty bands raised by HSE06's shift. Tauc's line is fitted where α is 30,000 to 200,000 per cm, and no gap is given where it ends well below the cells' lowest transitions. The index is at 633 nm, from ε∞ in a finite field, with that spectrum's dispersion.", "check_against_measurements": {"summary": "Against measurements on dense films and bulk glasses of oxides and oxynitrides, this method's mean error, and its root-mean-square error in a change, were: density 1% low and 5% (45 cases); Young's modulus 18% low and 21% (29 cases); index 1% high and 3% (34 cases); dielectric constant κ 3% low and 37% (76 cases); Tauc gap 13% low and 23% (31 cases, and 1 with no value). Over amorphous materials of all sorts, they were 1% high and 2% for 50 bond lengths, and 1% high and 13% for 53 coordination numbers. No formation energy or thermal conductivity was compared.", "properties": {"density": {"bar": "met", "least_change_taken_as_resolved": "12%"}, "Young's modulus": {"bar": "missed, with an error in a change of 21% (23% among films), against a bar of 11% and 64% for predicting no change", "least_change_taken_as_resolved": "26%"}, "refractive index": {"bar": "missed, with an error in a change of 4.1% among films, against a bar of 3.5% and 19% for predicting no change", "least_change_taken_as_resolved": "7%"}, "dielectric constant κ": {"bar": "missed, with an error in a change of 37% (45% among films), against a bar of 15% and 90% for predicting no change", "least_change_taken_as_resolved": "57%"}, "Tauc gap": {"bar": "missed, with an error in a change of 23%, against a bar of 9% and 39% for predicting no change", "least_change_taken_as_resolved": "26%"}, "mean bond length": {"bar": "missed, with an error in a change of 2.7% among films, against a bar of 2% and 22% for predicting no change", "least_change_taken_as_resolved": "4%"}, "mean coordination number": {"bar": "missed, with an error in a change of 13% (15% among films), against a bar of 10% and 69% for predicting no change", "least_change_taken_as_resolved": "17%"}}}, "atoms_in_the_cell": {"Ge": 24, "O": 63, "Pb": 15}, "density_g_per_cm3": 5.767, "youngs_modulus_gpa": 38.769, "mean_coordination": 4.538, "mean_bond_length_angstrom": 2.104, "formation_energy_ev_per_atom": -1.655, "bulk_modulus_gpa": 32.41, "shear_modulus_gpa": 14.904, "failures": [], "structure_from_the_learned_potential": {"cubic_cell_side_angstrom": 12.011, "positions_angstrom": {"Ge": [[4.833, 9.937, 3.758], [10.44, 7.289, 3.773], [7.495, 5.717, 10.777], [11.325, 1.171, 4.771], [1.831, 2.943, 5.575], [7.906, 2.809, 9.244], [2.327, 9.05, 11.544], [6.023, 1.273, 0.67], [2.901, 10.328, 6.246], [8.568, 7.414, 8.126], [1.028, 5.393, 3.683], [1.3, 4.665, 10.66], [1.655, 2.176, 8.663], [4.817, 10.429, 0.497], [8.957, 3.28, 4.167], [2.074, 3.526, 1.448], [6.196, 4.184, 5.553], [9.072, 1.157, 11.516], [0.299, 11.833, 7.321], [8.899, 4.665, 6.814], [10.639, 10.417, 3.719], [8.921, 10.504, 1.023], [2.491, 7.071, 8.985], [8.501, 7.402, 1.293]], "O": [[4.224, 8.317, 3.574], [5.23, 3.613, 6.832], [9.327, 10.609, 4.828], [9.305, 11.428, 11.587], [11.473, 10.33, 7.45], [2.008, 8.887, 5.841], [8.66, 6.155, 0.036], [7.561, 6.907, 9.485], [0.858, 7.615, 8.711], [7.713, 1.762, 0.422], [0.603, 2.301, 4.457], [8.233, 4.178, 10.321], [5.7, 11.785, 11.841], [3.353, 1.977, 8.788], [10.393, 10.603, 1.999], [1.172, 3.008, 7.199], [3.779, 7.201, 7.838], [6.261, 2.329, 9.19], [10.054, 7.012, 2.086], [5.533, 8.907, 0.17], [5.354, 5.072, 4.321], [3.171, 8.122, 10.255], [0.993, 2.978, 10.108], [5.044, 2.593, 0.1], [9.575, 5.993, 7.707], [8.894, 4.051, 2.657], [5.904, 5.605, 11.389], [1.813, 11.728, 6.466], [2.453, 4.426, 11.997], [6.41, 10.021, 4.432], [10.522, 1.931, 0.102], [2.127, 6.702, 3.451], [9.796, 1.692, 4.077], [0.69, 0.677, 8.818], [3.401, 3.48, 2.562], [7.373, 5.349, 6.246], [8.613, 3.186, 7.688], [0.675, 9.391, 11.244], [4.492, 10.763, 2.22], [7.127, 7.325, 2.294], [1.836, 4.644, 5.073], [8.821, 8.873, 0.386], [11.92, 5.541, 11.097], [3.295, 2.084, 5.329], [1.534, 1.903, 1.183], [7.508, 8.378, 7.126], [11.523, 6.015, 4.266], [3.696, 10.898, 4.733], [11.15, 0.872, 6.486], [9.843, 8.568, 8.453], [11.407, 8.812, 3.856], [11.849, 11.668, 4.023], [9.206, 7.442, 4.925], [7.598, 11.099, 1.924], [2.356, 5.368, 9.441], [7.282, 2.981, 4.742], [0.717, 4.418, 2.255], [4.061, 10.288, 7.508], [3.222, 10.571, 11.732], [8.9, 1.469, 9.799], [2.638, 8.081, 0.948], [5.698, 1.434, 2.416], [9.836, 4.122, 5.449]], "Pb": [[7.466, 11.994, 3.924], [3.311, 1.116, 3.154], [7.019, 7.613, 4.805], [9.108, 10.428, 7.282], [4.673, 3.706, 10.186], [11.246, 7.832, 10.502], [11.975, 8.157, 6.726], [0.41, 0.746, 11.67], [3.666, 6.573, 5.271], [5.678, 3.898, 2.19], [5.161, 8.803, 8.729], [1.946, 8.892, 2.955], [4.916, 1.464, 7.227], [4.86, 7.073, 1.181], [10.334, 4.305, 0.87]]}}, "structure_relaxed_by_dft": {"cubic_cell_side_angstrom": 11.905, "positions_angstrom": {"Ge": [[4.825, 9.848, 3.699], [10.331, 7.188, 3.761], [7.392, 5.627, 10.689], [11.24, 1.188, 4.683], [1.876, 2.908, 5.515], [7.85, 2.725, 9.149], [2.268, 9.048, 11.424], [6.007, 1.268, 0.656], [2.884, 10.246, 6.196], [8.471, 7.351, 8.082], [1.037, 5.333, 3.619], [1.281, 4.655, 10.556], [1.636, 2.142, 8.604], [4.81, 10.348, 0.447], [8.868, 3.284, 4.104], [2.1, 3.475, 1.408], [6.108, 4.131, 5.555], [9.049, 1.129, 11.412], [0.26, 11.741, 7.242], [8.832, 4.618, 6.766], [10.542, 10.307, 3.701], [8.819, 10.389, 1.006], [2.477, 7.045, 8.895], [8.387, 7.301, 1.292]], "O": [[4.198, 8.234, 3.501], [5.165, 3.552, 6.852], [9.226, 10.522, 4.803], [9.236, 11.284, 11.452], [11.315, 10.244, 7.354], [1.986, 8.802, 5.789], [8.578, 6.06, 0.034], [7.416, 6.833, 9.405], [0.836, 7.593, 8.665], [7.685, 1.798, 0.383], [0.648, 2.296, 4.368], [8.171, 4.119, 10.203], [5.728, 11.681, 11.679], [3.329, 1.881, 8.766], [10.306, 10.42, 1.969], [1.192, 2.983, 7.131], [3.8, 7.169, 7.779], [6.216, 2.192, 9.154], [9.965, 6.96, 2.062], [5.467, 8.792, 0.135], [5.283, 5.038, 4.318], [3.14, 8.09, 10.18], [0.963, 2.972, 10.023], [4.971, 2.566, 0.116], [9.507, 5.937, 7.685], [8.768, 4.103, 2.614], [5.81, 5.504, 11.331], [1.796, 11.653, 6.413], [2.472, 4.416, 11.868], [6.395, 9.922, 4.393], [10.502, 1.856, 0.147], [2.109, 6.665, 3.372], [9.718, 1.701, 3.949], [0.642, 0.66, 8.765], [3.395, 3.496, 2.561], [7.29, 5.31, 6.238], [8.512, 3.106, 7.573], [0.627, 9.455, 11.105], [4.489, 10.689, 2.169], [7.018, 7.216, 2.309], [1.865, 4.614, 5.021], [8.66, 8.766, 0.353], [11.803, 5.536, 11.027], [3.337, 2.034, 5.281], [1.607, 1.838, 1.133], [7.406, 8.324, 7.086], [11.426, 5.922, 4.242], [3.676, 10.804, 4.673], [11.029, 0.916, 6.403], [9.73, 8.516, 8.44], [11.316, 8.704, 3.876], [11.764, 11.559, 3.968], [9.104, 7.347, 4.927], [7.524, 11.056, 1.904], [2.336, 5.329, 9.317], [7.206, 2.951, 4.714], [0.709, 4.354, 2.191], [4.06, 10.226, 7.452], [3.203, 10.55, 11.6], [8.919, 1.436, 9.687], [2.532, 8.07, 0.94], [5.706, 1.425, 2.411], [9.773, 4.096, 5.392]], "Pb": [[7.392, 0.045, 3.923], [3.316, 1.09, 3.097], [6.912, 7.516, 4.792], [8.961, 10.387, 7.225], [4.619, 3.659, 10.085], [11.09, 7.826, 10.456], [11.81, 8.063, 6.679], [0.469, 0.61, 11.556], [3.608, 6.535, 5.254], [5.681, 3.916, 2.16], [5.178, 8.761, 8.715], [1.881, 8.875, 2.973], [4.891, 1.367, 7.212], [4.698, 7.007, 1.199], [10.257, 4.237, 0.828]]}}, "run_times": ["melt and quench on the learned potential PET-MAD-S 1.6 (with VASP's single points, to correct its pressure), 6 runs (99 to 102 atoms): 8,213 to 15,341 s each on 4 vCPUs (AMD EPYC).", "r²SCAN+rVV10 relaxation in VASP, 6 runs (99 to 102 atoms): 1,054 to 6,602 s each on 16 vCPUs (AMD EPYC).", "r²SCAN response to a field in VASP, 3 runs (99 to 102 atoms): 3,054 to 3,288 s each on 16 vCPUs (AMD EPYC).", "r²SCAN+rVV10 force constants in VASP, 3 runs (99 to 102 atoms): 1,494 to 2,337 s each on 16 vCPUs (AMD EPYC).", "r²SCAN+rVV10 elastic constants in VASP, 6 runs (99 to 102 atoms): 2,008 to 4,043 s each on 16 vCPUs (AMD EPYC).", "HSE06 levels in VASP, 4 runs (99 to 102 atoms): 319 to 540 s each on 16 vCPUs (AMD EPYC, Intel Xeon).", "r²SCAN optical spectrum in VASP, 4 runs (99 to 102 atoms): 1,339 to 1,653 s each on 16 vCPUs (AMD EPYC).", "r²SCAN response to a field in VASP, with no result: 14,567 s on 16 vCPUs (AMD EPYC).", "r²SCAN response to a field in VASP (again, by damped steps, as the Born charges had missed their sum rule), 2 runs (99 to 102 atoms): 4,805 to 4,829 s each on 16 vCPUs (AMD EPYC)."]}